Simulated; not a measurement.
{"formula": "AgGaOS", "space_group": "P2_1/c", "property": "effective masses", "method": {"name": "r²SCAN without spin–orbit coupling or phonons, as the bare bands' conductivity masses, averaged over each edge's carriers at 300 K", "program": "The DFT code and BoltzTraP2 26.3.1", "known_error": "In our tests against HSE06 with spin–orbit coupling, r²SCAN's mean masses were 8% off for the electrons of 12 semiconductors and 13% off for the holes of nine, which were mostly too light."}, "notes": ["A carrier's mass is the harmonic mean over directions.", "The distance to the next band is the least at one k-point, among the states within 0.1 eV of the edge.", "Coordinates of k are in the reciprocal axes of the conventional cell.", "The remaining notes are on the crystal's structure and ground state.", "r²SCAN puts Cu's and Ag's filled d levels too high, so such a compound's gap is typically 0.6 to 1.1 eV too narrow, and can close."], "caution": "The crystal's structure or ground state is in some doubt; see the notes after the results.", "structure": {"cell": {"a": 9.218, "b": 5.508, "c": 5.834, "beta": 98.09}, "sites": [["Ag", "4e", 0.0398, 0.2183, 0.3365], ["Ga", "4e", 0.3992, 0.0887, 0.3128], ["O", "4e", 0.4578, 0.1626, 0.6294], ["S", "4e", 0.1906, 0.5384, 0.6181]], "relaxed_in": "r²SCAN", "starting_structure": "a calculated one from the Open Quantum Materials Database"}, "values": {"electron_mass_mₑ": 0.32, "electron_masses_by_direction_mₑ": {"along a": 0.23, "along b": 0.38, "normal to the ab plane": 0.43}, "electron_density_of_states_mass_mₑ": 0.33, "effective_density_of_conduction_states_at_300_K_per_cm3": 4.7e+18, "conduction_bottom_at": "Γ", "distance_to_the_next_conduction_band_eV": 0.48, "hole_mass_mₑ": 1.5, "hole_masses_by_direction_mₑ": {"along c": 1.0, "along b": 1.1, "normal to the bc plane": 7.1}, "hole_density_of_states_mass_mₑ": 6.0, "effective_density_of_valence_states_at_300_K_per_cm3": 3.7e+20, "valence_top_at": "near k = (0.4, 0.31, −0.31)", "distance_to_the_next_valence_band_eV": 0.0}, "ground_state": {"method": "r²SCAN", "program": "dft", "energy_above_hull_meV_per_atom": 103, "magnetic_order": "none"}, "notes_on_the_results": {"notes": ["The remaining notes are on the crystal's structure and ground state.", "The crystal's relaxation began in space group P2_1 with 16 atoms in the primitive cell, and ended within 0.03 Å of the higher symmetry of space group P2_1/c.", "Started from a learned potential's guess instead, DFT relaxes the crystal into another form, with space group P2_1/c and 18.66 Å³ per atom, which is 7 meV per atom lower, and which the energy above the hull doesn't count."]}, "run_times": {"this_property": ["r²SCAN single point with band energies, 6 runs (16 atoms, 36 k-points): from 10 s (bands at 55 k-points) to 21 s (bands at 320 k-points) on 16 vCPUs (AMD EPYC), summing to 89 s.", "r²SCAN single point with band energies (16 atoms, 36 k-points, bands at 1 k-point): 11 s on 4 vCPUs (AMD EPYC).", "BoltzTraP2, band interpolation and Boltzmann transport (16 atoms, 5 bands, 808 irreducible k-points): 25 s on 4 vCPUs (Intel Xeon).", "Together these used 26 vCPU-minutes."]}}